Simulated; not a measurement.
{"formula": "Sc6CN2", "space_group": "C2/m", "property": "surface energy and work function", "of": {"face": "(1 0 0)", "termination": "ScN, with Sc at 0.11 Å beneath it as cut"}, "method": {"name": "r²SCAN on a slab", "program": "dft", "known_error": "In our r²SCAN tests, work functions were 0.2 eV too low on average and up to 0.7 (37 faces of 16 crystals), and five elements' mean surface energies within 21% of measurement; compounds' are untested."}, "notes": ["The surface stress is rough: in our test on one face of a metal, it went from 0.8 to 1.9 N/m with the mesh and the thickness.", "The cut breaks 37.4 Sc–Sc (3.08 to 3.48 Å) and 9.3 Sc–N (2.21 Å) bonds per nm², for the two new faces together.", "The slab is bare and stoichiometric. A learned potential (PET-OMat) chose its cut and starting positions, from which r²SCAN relaxed it. A reconstruction may have been missed, and no other thickness was tried."], "structure": {"cell": {"a": 14.286, "b": 3.256, "c": 6.57, "beta": 104.06}, "sites": [["Sc", "4i", 0.1626, 0, 0.0983], ["Sc", "4i", 0.1722, 0, 0.5711], ["Sc", "4i", 0.4947, 0, 0.7598], ["C", "2a", 0, 0, 0], ["N", "4i", 0.3315, 0, 0.6635]], "relaxed_in": "r²SCAN", "starting_structure": "a calculated one from the Alexandria database", "slab": {"atoms": 18, "thickness_A": 13.9, "surface_cell": {"a": 3.26, "b": 6.57, "gamma": 90.0}}}, "values": {"surface_energy_J_per_m2": 1.28, "work_function_eV": 2.69, "tensile_surface_stress_averaged_over_directions_N_per_m": 1.6, "outer_atoms_move_out_from_slab_middle_A": {"N": -0.07, "Sc": -0.08}}, "ground_state": {"method": "r²SCAN", "program": "dft", "energy_above_hull_meV_per_atom": 22, "magnetic_order": "none"}, "run_times": {"this_property": ["The learned potential PET-OMat, first guess at the structure, which DFT may not use (9 atoms): 14 s on 4 vCPUs (Intel Xeon).", "The learned potential PET-OMat, screening and relaxations of candidate slabs, 3 runs (at most 112 atoms): from 43 s (1 face) to 1.9 min (16 faces) on 16 vCPUs, summing to 3.5 min.", "r²SCAN relaxation in a fixed cell (27 atoms, 60 k-points, cell with vacuum, 6 steps): 1.9 min on 4 vCPUs (AMD EPYC 9R45).", "r²SCAN single point, 2 runs: 23 s (9 atoms, 1,530 k-points) and 42 s (27 atoms, 119 k-points, cell with vacuum) on 16 vCPUs (AMD EPYC).", "r²SCAN single point (9 atoms, 1,547 k-points): 90 s on 4 vCPUs (Intel Xeon 6975P-C).", "r²SCAN relaxation in a fixed cell, 4 runs (cell with vacuum): from 20 s (18 atoms, 72 k-points, 5 steps) to 87 s (36 atoms, 30 k-points, 5 steps) on 16 vCPUs (AMD EPYC), summing to 2.9 min.", "r²SCAN single point, 6 runs: from 18 s (18 atoms, 153 k-points, cell with vacuum) to 94 s (36 atoms, 72 k-points, cell with vacuum) on 16 vCPUs (AMD EPYC), summing to 4.9 min.", "Together these used 3.5 vCPU-hours.", "These runs were for 5 cuts of its faces together."]}}